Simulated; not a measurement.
{"property": "capture of carriers at a defect's level", "host": "4H-SiC", "formula": "SiC", "space_group": "P6_3mc", "defect": "B on a site of C next to a vacancy of Si", "symbol": "B_C–v_Si", "level": "(+3/+2)", "lies_on": "the hexagonal site of Si and the quasi-cubic site of C", "series": ["Capture at the levels of B_C–v_Si in 4H-SiC", "Capture at the (+3/+2) level of B_C in 4H-SiC, alone and with a neighbouring defect", "Capture at the (+3/+2) level of v_Si in 4H-SiC, alone and with a neighbouring defect"], "method": "Every value is calculated by DFT, and not measured, in our plane-wave PAW DFT code. Each is under its method's name: the screened hybrid HSE06; DD-r²SCAN, which is r²SCAN with a share of 1/ε∞ = 0.151 of unscreened exact exchange; the middle-range hybrid HISS; or plain r²SCAN, whose gap is too narrow. The cell has 160 sites, on r²SCAN's lattice, with a shifted 2×2×2 k-mesh and smooth cutoffs centred on 390 eV (HSE06, DD-r²SCAN, HISS and r²SCAN). Each charge's start came from a search of many sites, shapes and spins in r²SCAN and HSE06, on an earlier build. HSE06 relaxed those starts. To find two states that a downhill path joins, one charge's structure is then given the other charge and relaxed. Each method relaxed both states at those spins, and followed each along the line through the minima, with closed shells kept unpolarised. Lower electronic states were searched for at both minima's structures, and not at the other points. The points take a looser SCF tolerance than the default, which moved a test's energy by under 0.2 meV. Where the carrier leaves its orbital on the defect, the difference of the two curves is extended as a straight line. Levels have Kumagai and Oba's correction (Phys. Rev. B 89, 195205), and count from that method's own band edges. The ions beyond the cell are added, as a second vibration that a point charge displaces, to the relaxation energies, Huang–Rhys factors, light, barriers and cross-sections. Cross-sections follow Alkauskas, Yan and Van de Walle (Phys. Rev. B 90, 075202), on each method's anharmonic curves. All take HSE06's electron–phonon coupling with the bands within 26 meV of the edge, uncorrected for the cell's charge, and a point charge's Sommerfeld factor at HSE06's harmonic mean mass. That analysis is by our own code. There is no spin–orbit coupling, dispersion term, vibrational entropy or narrowing of the gap by vibrations.", "lab_check": {"result": "This kind missed most of the marks that were set before it was compared with measurements. Only its levels passed. The figures are HSE06's, mostly for Si, Ge and GaN, and no gate oxide or silicon nitride was checked.", "levels": "Passed in HSE06 and DD-r²SCAN, and missed in the other two. 55 of 57 were found, and missed by 0.13 eV on average (10% of the gap), and by up to 0.67. DD-r²SCAN's missed by 0.13, HISS's by 0.18 and r²SCAN's by 0.28. Differences within a host missed by 0.14 eV, which is 90% of their mean size, though those over 0.2 eV had the right sign in 93% of pairs. The only three in oxides (Ga₂O₃ and ZnO) were all about 0.4 eV too shallow (34 to 71% of their depth). HSE06's gaps of GaN and AlN are 8% too narrow, and the other hybrids' 5 to 16% too wide. Oxides' gaps may be further off.", "relaxation_energies": "Missed. 20 were too large by 0.17 eV on average (53% of the measured mean), as an offset and not a factor, and the other hybrids' were larger still. In GaN about 0.07 eV of that comes from how the measured ones are defined. Changes within a host were good to 28%, and those over 0.1 eV had the right sign in 96% of pairs. Ten phonon energies were 37% too low, largely as they leave out the ions beyond the cell.", "light": "Missed. All 16 energies were too low, by 0.45 eV on average (17%; DD-r²SCAN's missed by 12% and HISS's by 11%) and by up to 1.3 in ZnO, though changes over 0.2 eV within a host all had the right sign. Ten widths in GaN were within 11% on average, but their order was unreliable.", "cross_sections": "Missed badly. 30 of 44 got a value. The 16 that release under three times their relaxation energy were off by a median factor of 10, and by up to 10⁵. The other 14 were off by a median factor of about 6,000, and by up to 10¹⁰ or more, nearly all too low, as were all 7 at attractive centres.", "barriers": "Missed. The cross-sections' own had a value for only 11, which missed by 0.02 eV on average, or as much as their size. Of the 16 classical barriers on the curves, 8 were under 0.1 eV, and the rest were 0.12 to 2.3 eV. So a high barrier or a small cross-section here doesn't show that the real capture is slow."}, "known_error": "A random sample, of 69 levels of 25 defects, was repeated in HSE06 in a cell about twice as large, at one k-point. In gaps over 2 eV the levels moved by 0.3% of the gap on average, the relaxation energies by 1.5% of their mean and the barriers by 5% of theirs. In narrower gaps those were 1.3%, 7% and 27%, the last mostly in a few cases. Cross-sections typically moved under twofold, but at worst by over 10⁵ (in Ge). By the later, fuller set of those repeats, about one in nine distances between the minima, and one in seven Huang–Rhys factors, moved by 10% or more. Searching 26 crossings in all coordinates changed their barriers by about 20% of their mean, and lowered 5 by over 0.1 eV. In a small cell, VASP's HSE06 repeated 172 sums of the two relaxation energies to 0.3% of their mean in the wider gaps, and to 0.5% in the narrower. In one more it ended in another electronic state, and was 55% higher. A barrier that rests on an extended curve is rough. Searching 61 defects again, with three times the random moves, found a lower state at 7 of their 183 stable charges (4%).", "definitions": "Q is the mass-weighted distance along the straight line from the higher charge's minimum (x = 0) to the lower's (x = 1). A charge's relaxation energy is its energy at the other's structure above its own minimum. Its phonon energy is from the cell's curvature along Q about that minimum, and its Huang–Rhys factor counts the phonons in its relaxation. A barrier on the curves is the least classical energy at which the two states meet, with the carrier at its band's edge. Tunnelling or a crossing off the line can make a real activation energy far lower, and a repulsive centre's field adds to it. Marcus's is (released − λ)²/4λ, for the mean relaxation energy λ, where the two are within twofold. A capture is inverted if it releases more than the final charge's relaxation energy. Light's energies are vertical ones, between the level and that band's edge. They're given where they lie in the gap and both charges keep the carrier on the defect, and don't show that it glows. A width is at half height, for a Gaussian. It takes one vibration along the line for all those in the cell, and so is narrower than they would give wherever soft and stiff ones both take part. A cross-section is for direct capture by many phonons alone, into one final structure, and is the coefficient over √(3kT/m), with the density-of-states mass. It leaves out capture through excited or hydrogen-like states, other vibrations, Auger capture and light, so a real one can be far larger. The carrier is taken to be in its band, though many oxides trap holes by themselves. A host's atom between the sites, with an empty site beside it, has sometimes just swung aside by about 1 Å, with its bonds whole. A small v is a vacancy.", "notes_with_values_in_HSE06_unless_they_name_another_method": ["Some of these results are doubtful; see the notes after them."], "band_gap_eV": {"HSE06": 3.14, "DD-r²SCAN": 3.5, "HISS": 3.68, "r²SCAN": 2.61}, "level_above_valence_band_eV": {"HSE06": 0.65, "DD-r²SCAN": 0.85, "HISS": 1.1, "r²SCAN": 0.24}, "distance_between_the_minima_u½Å": {"HSE06": 0.9, "DD-r²SCAN": 0.92, "HISS": 0.97, "r²SCAN": 0.79}, "longest_move_of_an_atom_Å": {"HSE06": 0.13, "DD-r²SCAN": 0.13, "HISS": 0.14, "r²SCAN": 0.11}, "part_of_each_relaxation_energy_from_ions_beyond_the_cell_eV": 0.09, "states": [{"charge": 3, "net_spin_μB": 0, "structure_in_HSE06": "One B lies between the sites, with 3 C at 1.52 to 1.73 Å and 3 Si at 2.14 to 2.32 Å. A 4-fold site of Si is empty, 2.20 Å from the B. A 4-fold site of C is empty, 2.14 Å from the B. The two empty sites are 1.89 Å apart.", "relaxation_energy_eV": {"HSE06": 0.37, "DD-r²SCAN": 0.4, "HISS": 0.48, "r²SCAN": 0.3}, "phonon_energy_meV": {"HSE06": 54, "DD-r²SCAN": 56, "HISS": 59, "r²SCAN": 54}, "Huang_Rhys_factor": {"HSE06": 5.9, "DD-r²SCAN": 6.3, "HISS": 7.3, "r²SCAN": 4.7}}, {"charge": 2, "net_spin_μB": 1, "structure_in_HSE06": "One B lies between the sites, with 3 C at 1.52 to 1.73 Å and 3 Si at 2.14 to 2.31 Å. A 4-fold site of Si is empty, 2.21 Å from the B. A 4-fold site of C is empty, 2.15 Å from the B. The two empty sites are 1.89 Å apart.", "relaxation_energy_eV": {"HSE06": 0.32, "DD-r²SCAN": 0.34, "HISS": 0.42, "r²SCAN": 0.29}, "phonon_energy_meV": {"HSE06": 51, "DD-r²SCAN": 53, "HISS": 57, "r²SCAN": 52}, "Huang_Rhys_factor": {"HSE06": 5.3, "DD-r²SCAN": 5.5, "HISS": 6.5, "r²SCAN": 4.6}}], "electron_capture": {"reaction": "B_C–v_Si(+3) + e⁻ → B_C–v_Si(+2)", "centre": "attractive", "energy_released_eV": {"HSE06": 2.49, "DD-r²SCAN": 2.65, "HISS": 2.58, "r²SCAN": 2.36}, "barrier_rests_on_an_extended_curve_in": "HISS", "barrier_on_the_curves_eV": {"HSE06": "over 2.5", "DD-r²SCAN": "over 2.5", "HISS": "over 2.5", "r²SCAN": "over 2.5"}, "Marcus's_barrier_eV": {"HSE06": "over 2.5", "DD-r²SCAN": "over 2.5", "HISS": "over 2.5", "r²SCAN": "over 2.5"}, "emitted_light_eV": {"HSE06": 2.16, "DD-r²SCAN": 2.31, "HISS": 2.16, "r²SCAN": 2.07}, "its_width_at_0_K_eV": {"HSE06": 0.33, "DD-r²SCAN": 0.33, "r²SCAN": 0.34}, "absorbed_light_that_frees_the_carrier_eV": {"HSE06": 2.85, "DD-r²SCAN": 3.05, "HISS": 3.05}, "doubts_on_the_cross_section": "In HSE06 the capture releases over three times its relaxation energy, where one vibration gives far too little, and other routes usually take over. An attractive centre often captures much faster through its hydrogen-like states.", "direct_multiphonon_cross_section_at_300_K_cm²": {"HSE06": "under 1e-24", "DD-r²SCAN": "under 1e-24", "HISS": "under 1e-24", "r²SCAN": "under 1e-24"}, "in_HSE06": {"coupling_eV_per_u½Å": 0.024, "coupling_taken_at": "B_C–v_Si(+3)", "Sommerfeld_factor_at_300_K": 28.0}}, "hole_capture": {"reaction": "B_C–v_Si(+2) + h⁺ → B_C–v_Si(+3)", "centre": "repulsive", "energy_released_eV": {"HSE06": 0.65, "DD-r²SCAN": 0.85, "HISS": 1.1, "r²SCAN": 0.24}, "barrier_on_the_curves_eV": {"HSE06": 0.05, "r²SCAN": 0.0}, "Marcus's_barrier_eV": {"HSE06": 0.07, "DD-r²SCAN": 0.15, "HISS": 0.24, "r²SCAN": 0.0}, "emitted_light_eV": {"HSE06": 0.29, "DD-r²SCAN": 0.45, "HISS": 0.63}, "its_width_at_0_K_eV": {"HISS": 0.43}, "absorbed_light_that_frees_the_carrier_eV": {"HSE06": 0.98, "DD-r²SCAN": 1.2, "HISS": 1.52, "r²SCAN": 0.53}, "doubts_on_the_cross_section": "A point charge overstates the repulsion of so heavy or weakly screened a carrier.", "direct_multiphonon_cross_section_at_300_K_cm²": {"HSE06": 2.3e-20, "DD-r²SCAN": 7.6e-21, "HISS": 2e-21, "r²SCAN": 4e-20}, "its_range_among_the_hybrids_in_decades": 1.1, "in_HSE06": {"coupling_eV_per_u½Å": 0.028, "coupling_taken_at": "B_C–v_Si(+3)", "Sommerfeld_factor_at_300_K": 2.2e-05, "coefficient_at_300_K_cm³_per_s": 2.1e-13, "cross_section_cm²": {"150 K": 7.7e-22, "450 K": 1.2e-19}, "its_activation_energy_near_300_K_eV": 0.11}}, "agreement_between_methods": {"the_level_lies": {"in the gap's lower half": "HSE06, DD-r²SCAN, HISS and r²SCAN"}, "the_lower_barrier_on_the_curves_is": {"the hole's": "HSE06, DD-r²SCAN, HISS and r²SCAN"}, "the_electron's_capture_is": {"inverted": "HSE06, DD-r²SCAN, HISS and r²SCAN"}, "the_hole's_capture_is": {"inverted": "HSE06, DD-r²SCAN and HISS", "not inverted": "r²SCAN"}, "range_of_λ_among_the_hybrids_as_percent_of_its_mean": 26}, "atoms_in_HSE06": {"orbital_that_takes_the_carrier": "By Löwdin's projections at x = 0.5 and one k-point, which can make like atoms differ, it has 70% on C4 (mostly p), and 5% on the half of the atoms that is furthest from the defect.", "bonds_and_near_distances_that_change_most_Å_from_+3_to_+2": ["C5–C4 3.386 → 3.248", "C4–B1 3.810 → 3.713", "C4–C1 3.363 → 3.278", "C4–Si8 1.842 → 1.807", "Si9–C4 1.844 → 1.812", "C4–Si7 1.846 → 1.815", "Si7–C6 1.884 → 1.906", "Si7–C7 1.884 → 1.906", "Si9–C8 1.896 → 1.915"], "columns": "atom | place at x = 0, in Å from the defect's middle | move to x = 1, in Å | moments at x = 0 and 1, in μB | Bader charges likewise", "nearest_atoms": ["B1 | 1.13 0.17 -0.63 | 0.01 0.00 0.00 | 0.00 0.00 | 1.62 1.61", "C1 | 1.09 1.60 -0.11 | 0.02 -0.01 0.00 | 0.00 0.01 | -2.73 -2.73", "C2 | 2.37 -0.88 -0.06 | 0.01 -0.01 0.00 | 0.00 0.00 | -2.84 -2.85", "C3 | 0.97 -0.08 -2.33 | 0.00 0.00 0.00 | 0.00 0.00 | -2.84 -2.84", "Si1 | 0.92 -1.93 0.64 | 0.00 0.01 0.00 | 0.00 0.00 | 2.25 2.25", "Si2 | -0.61 -1.04 -1.93 | -0.01 0.01 0.02 | 0.00 0.00 | 2.37 2.35", "Si3 | -2.19 -1.94 0.66 | 0.00 0.03 -0.01 | 0.00 -0.01 | 2.42 2.40", "C4 | -2.27 1.79 -0.05 | 0.10 -0.07 0.05 | -0.56 0.16 | -2.24 -2.63", "C5 | -0.58 0.81 2.72 | 0.00 0.00 -0.03 | 0.56 0.49 | -2.23 -2.34", "Si4 | 2.64 0.90 0.71 | 0.01 0.00 0.00 | 0.00 0.00 | 2.88 2.88", "Si5 | 1.00 1.84 -1.99 | -0.01 0.00 0.00 | 0.00 0.00 | 2.89 2.89", "Si6 | 2.59 -1.03 -1.97 | 0.00 0.00 0.00 | 0.00 0.00 | 2.88 2.88", "Si7 | -2.10 1.70 -1.88 | 0.00 -0.01 0.08 | -0.05 0.02 | 2.89 2.87", "Si8 | -3.66 0.80 0.66 | 0.05 0.03 -0.02 | -0.05 0.01 | 2.88 2.87", "Si9 | -2.11 3.49 0.65 | 0.00 -0.07 -0.02 | -0.05 0.01 | 2.88 2.87", "C6 | -0.57 2.60 -2.52 | -0.01 0.00 0.01 | 0.00 0.00 | -2.86 -2.85", "C7 | -3.64 2.58 -2.52 | 0.01 -0.01 0.00 | -0.03 0.01 | -2.82 -2.84", "C8 | -3.65 4.38 0.00 | 0.00 0.00 0.00 | -0.03 0.01 | -2.83 -2.85"]}, "curves_in_HSE06": {"columns": "x | Q in u½Å | the cell's energy in eV above its own minimum, of B_C–v_Si(+3) | of B_C–v_Si(+2). Brackets mark a point that the curve leaves out, as one charge's electrons are changing their state there or before it, and a dash one that wasn't obtained.", "points": ["-3.00 | -2.70 | 2.591 | 3.549", "-2.20 | -1.98 | 1.397 | 2.259", "-1.44 | -1.30 | 0.601 | 1.302", "-0.70 | -0.63 | 0.142 | 0.642", "0.00 | 0.00 | 0.000 | 0.235", "0.25 | 0.22 | 0.018 | 0.136", "0.50 | 0.45 | 0.071 | 0.062", "0.75 | 0.67 | 0.158 | 0.016", "1.00 | 0.90 | 0.278 | 0.000", "1.75 | 1.57 | 0.832 | 0.147", "2.51 | 2.26 | 1.659 | 0.603", "3.30 | 2.97 | (2.733) | 1.399", "4.13 | 3.71 | (4.053) | 2.596"]}, "host_crystal": {"primitive_cell_Å": ["3.0779 0.0000 0.0000", "-1.5390 2.6655 0.0000", "0.0000 0.0000 10.0772"], "supercell_matrix": [[0, 4, 0], [2, -1, -1], [-5, -2, 0]], "nearest_image_Å": 12.3, "means_over_directions_in_r²SCAN": {"optical_permittivity": 6.64, "static_permittivity": 10.0, "mean_longitudinal_optical_phonon_meV": 121}, "masses_of_one_band_and_valley_in_HSE06": {"electron": {"density_of_states": 0.35, "harmonic_mean": 0.34}, "hole": {"density_of_states": 1.6, "harmonic_mean": 0.68}}}, "notes_on_the_results": {"notes_with_values_in_HSE06_unless_they_name_another_method": ["In B_C–v_Si(+3), B has left its site.", "In the search for starts B_C–v_Si(+3) had another spin within 0.1 eV, so its spin is undecided.", "B_C–v_Si(+3) has opposed moments, and may be a broken-symmetry stand-in for its true spin state.", "In B_C–v_Si(+2), B has left its site.", "B_C–v_Si(+2) is never the lowest charge (a negative U), by at least 0.40 eV: +3 and 0 are equal at 0.26 eV from the valence band's edge, though their lowest states and its own aren't all on one kind of site.", "In HISS B_C–v_Si(+2) changes its electronic state on the way to the conduction band, probably as its remaining hole hops to the carrier's atom. Its curve is extended from before that change."]}, "run_times": ["HSE06 relaxation and search for lower electronic states in our DFT code, 3 runs (159 atoms): 27 to 29 s each on one H100.", "HSE06 in our DFT code: both charges' relaxations, the points of both curves, and the searches for lower electronic states (159 atoms): 208 s on one H100.", "HSE06 relaxation of the perfect supercell, and band edges in the primitive cell, in our DFT code (160 atoms): 12 s on one H200.", "HSE06 electron–phonon couplings with the band edges in our DFT code (159 atoms): 131 s on one H100.", "DD-r²SCAN in our DFT code: both charges' relaxations, the points of both curves, and the searches for lower electronic states (159 atoms): 244 s on one H100.", "DD-r²SCAN relaxation of the perfect supercell, and band edges in the primitive cell, in our DFT code (160 atoms): 15 s on one H100.", "HISS in our DFT code: both charges' relaxations, the points of both curves, and the searches for lower electronic states (159 atoms): 248 s on one H100.", "HISS relaxation of the perfect supercell, and band edges in the primitive cell, in our DFT code (160 atoms): 33 s on one H200.", "r²SCAN in our DFT code: both charges' relaxations, the points of both curves, and the searches for lower electronic states (159 atoms): 979 s on 32 vCPUs (AMD EPYC 9755).", "r²SCAN relaxation of the perfect supercell, and band edges in the primitive cell, in our DFT code (160 atoms): 17 s on 32 vCPUs (AMD EPYC)."]}